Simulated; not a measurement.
{"material": "amorphous SiO₂/largely crystalline HfO₂ with an oxide layer of Tc", "family": "dipole layers between amorphous silica and largely crystalline hafnia", "design": {"dopant": "Tc", "codopant": null, "share": 50}, "added_cations_1e14_per_cm2": {"Tc": 7.26}, "method": "Learned potentials made this structure. NEP89 quenched the two films, and PET-MAD relaxed them, and then, with every mass set to 25 u, melted the middle of the stack at 5000 K, held it at 3200 K for 4.5 ps, cooled it to 1400 K in 9 ps and then to 100 K, and relaxed it. r²SCAN at 500 eV (PAW, Γ point, dipole correction) then relaxed it for up to 12 steps, towards 0.12 eV/Å. Atoms tagged 0 stayed where the potentials put them, and those tagged 2 moved as one body. The undoped stacks' and crystalline oxides' values were calculated beforehand in the DFT code, with the same PAW files. A threshold shift is the vacuum step of a blank, which is the same stack with a layer of HfO₂, less this stack's. In trials with Tc alone, no chain of bonds joined the silica to the hafnia in 8 of 11 cells. The shift of such a cell is that of two separate faces with the oxide between them, and not of a bonded gate stack.", "check_against_measurements": "This method missed its check: for six elements, differences between mean shifts were 0.32 V off, where 0.25 was allowed and predicting no change gives 0.44. That supports a large change's direction, and not its size. The other quantities are unchecked. No measured shift was compared for Tc.", "limits": "There is no silicon channel, gate metal or fixed charge, and the layer was put at the interface by hand. The potentials have no explicit long-range electrostatics. PET-MAD's energies favour large dipoles more than r²SCAN's do, so it probably exaggerates differences between layers. The slab's free faces can set its gap. The melt's height is fixed by an assumed volume for each oxide, which the added thickness mostly repeats.", "note": "This is one small glass. Its step scatters from glass to glass by 0.6 to 1.2 V, depending on the layer, so only the mean of many is a prediction. A state's shares are as the DFT code divides it among the atoms, and another division would give other shares.", "zero_of_the_shifts": "The blank only adds HfO₂ to HfO₂, which should shift nothing, yet its vacuum step lies 0.26 ± 0.05 V from that of the stack with no layer, for an unknown cause. So the zero of these shifts is unsure by about that much, and those from the blank were mostly more negative than the measured ones.", "r2SCAN": {"vacuum_step_hafnia_less_silica_eV": -2.888, "slab_gap_eV": 0.41, "highest_filled_state_shares": {"Si": 0.03, "O": 0.97, "Hf": 0.0, "Tc": 0.0}, "lowest_empty_state_shares": {"Si": 0.0, "O": 0.45, "Hf": 0.04, "Tc": 0.51}, "threshold_shift_V": 1.287, "largest_force_left_eV_per_angstrom": 0.776, "dopants": {"Tc": {"effective_coordination_number": 4.21, "oxygen_bond_angstrom": 1.748, "share_of_its_oxygens_on_Si": 0.0, "share_of_its_oxygens_on_Hf": 0.54}}, "Si_O_Si_bridges": 48, "oxygens_on_one_Si": 0, "O_O_bonds": 0}, "structure_from_the_learned_potentials": {"cell_angstrom": [10.5, 10.5, 32.0], "elements": "Si Si Si Si O Si O O O O O O O O Si O Si O O O O Si Si O Si O Si Si O Si O Si O O Si O O Si Si O Si O O O Si O Si O O O O O O O O Si O O O Si O O O O O O Si O O O Si O O O O Hf Hf Hf O O Hf O Hf O Hf O O Hf O O Hf Hf O O Hf Hf O O Hf Hf O O O O Hf O O Hf O Hf O O Hf O O O O O O O Hf O O O O Hf Hf O O O O O Hf Hf O O O O O O O O Hf Hf O O Tc Tc O Tc O Tc O O O O O O O O O O Tc O Tc O Tc O O Tc O O O O O O O O O O", "tags": "101101010100101010011001100100000010100100011100110111110010110101011110122222222111122111122121111111221112212121212212111211212211122212122222111111111111111111111111111111111111", "positions_angstrom": [[5.183, 10.037, 11.632], [0.029, 0.477, 6.062], [3.931, 2.096, 11.433], [1.389, 1.155, 9.747], [0.359, 4.674, 5.423], [9.28, 2.528, 10.826], [9.82, 3.483, 7.445], [8.645, 1.217, 11.535], [0.684, 6.24, 7.633], [6.799, 9.8, 11.689], [0.181, 1.954, 5.411], [3.672, 9.9, 7.714], [10.268, 7.622, 9.82], [10.15, 7.222, 5.434], [4.454, 3.945, 9.335], [7.643, 7.976, 5.512], [10.289, 6.215, 8.982], [6.54, 6.491, 7.31], [8.519, 3.264, 5.142], [4.847, 10.224, 10.032], [1.446, 8.173, 11.898], [5.299, 6.483, 8.322], [2.772, 0.63, 7.113], [3.644, 3.476, 12.286], [8.301, 10.15, 11.191], [7.267, 3.893, 7.364], [9.726, 9.904, 8.583], [2.888, 4.767, 11.6], [4.418, 3.445, 7.813], [9.18, 8.419, 5.938], [9.658, 9.838, 5.263], [4.358, 3.107, 6.243], [4.987, 6.878, 5.231], [2.139, 1.494, 8.341], [10.499, 5.009, 11.636], [1.559, 10.446, 6.271], [4.172, 8.827, 12.111], [0.732, 6.16, 6.003], [6.57, 6.749, 5.722], [5.298, 7.997, 8.86], [3.713, 6.039, 5.894], [9.44, 8.628, 7.558], [3.912, 6.239, 7.498], [4.886, 2.653, 10.213], [4.164, 9.132, 9.069], [3.365, 6.329, 11.744], [8.556, 4.02, 8.319], [9.779, 0.637, 7.507], [4.752, 0.977, 12.271], [7.493, 6.436, 19.891], [2.232, 6.563, 5.501], [0.22, 2.174, 10.17], [5.427, 5.272, 9.393], [9.403, 9.113, 11.821], [8.343, 3.107, 9.628], [10.397, 7.887, 11.459], [7.074, 5.351, 5.071], [8.817, 5.601, 8.642], [9.488, 3.764, 11.871], [9.993, 3.36, 5.834], [0.366, 5.142, 10.047], [2.554, 1.341, 10.883], [3.708, 4.437, 5.546], [0.616, 10.202, 9.475], [3.584, 1.677, 6.154], [1.428, 4.674, 12.29], [7.146, 3.866, 5.74], [3.037, 4.432, 9.991], [2.983, 8.321, 9.852], [8.453, 10.006, 9.568], [2.998, 7.9, 11.442], [5.812, 2.971, 5.509], [9.659, 3.087, 21.359], [0.762, 6.629, 26.876], [7.766, 6.629, 26.869], [4.265, 0.01, 25.398], [6.014, 2.675, 26.499], [7.765, 0.012, 25.4], [6.015, 4.145, 25.106], [9.517, 6.674, 24.913], [9.514, 2.674, 26.505], [4.218, 2.855, 22.963], [3.783, 6.681, 19.6], [7.826, 2.768, 22.97], [2.677, 3.002, 18.943], [6.016, 6.673, 24.913], [9.515, 4.146, 25.115], [4.244, 4.354, 21.567], [6.121, 8.743, 21.083], [4.108, 8.134, 22.958], [7.896, 9.619, 21.712], [7.765, 5.26, 25.396], [7.761, 3.822, 26.926], [0.794, 5.562, 23.278], [0.765, 5.262, 25.401], [7.983, 4.245, 21.493], [4.26, 5.548, 23.28], [7.667, 8.042, 22.97], [0.823, 4.272, 21.644], [2.655, 1.493, 22.733], [2.558, 3.044, 21.05], [3.854, 4.602, 19.402], [2.511, 1.426, 24.916], [2.514, 9.398, 25.115], [9.626, 1.697, 22.84], [0.782, 0.167, 23.271], [9.565, 8.397, 21.34], [0.763, 0.012, 25.402], [6.016, 1.422, 24.916], [5.76, 7.152, 22.771], [2.511, 6.676, 24.918], [1.326, 1.474, 18.516], [4.265, 5.261, 25.397], [2.501, 5.73, 21.266], [4.266, 6.627, 26.871], [5.366, 6.967, 18.457], [9.514, 9.397, 25.11], [4.266, 3.82, 26.924], [4.315, 0.394, 23.265], [6.016, 9.394, 25.109], [5.99, 1.79, 22.798], [7.813, 0.274, 23.318], [7.746, 5.522, 23.093], [0.764, 1.38, 26.876], [2.243, 3.985, 17.122], [9.449, 6.907, 22.799], [2.514, 2.674, 26.502], [4.098, 0.918, 20.534], [7.763, 9.071, 26.926], [0.762, 9.072, 26.927], [1.801, 0.332, 21.171], [9.691, 5.573, 21.322], [2.451, 7.055, 22.86], [2.513, 7.925, 26.503], [4.265, 9.069, 26.925], [0.765, 3.822, 26.929], [6.494, 0.621, 21.173], [7.765, 1.38, 26.875], [3.876, 10.047, 16.487], [4.264, 1.378, 26.87], [2.515, 4.147, 25.112], [9.514, 1.425, 24.919], [6.015, 7.923, 26.499], [9.514, 7.924, 26.499], [8.461, 8.381, 14.532], [9.611, 0.301, 21.378], [2.849, 5.505, 16.469], [0.157, 0.152, 18.307], [0.325, 9.992, 16.784], [9.845, 4.669, 18.434], [9.94, 6.456, 12.124], [6.808, 8.035, 14.63], [6.422, 6.859, 13.473], [0.784, 4.06, 19.403], [5.903, 9.442, 14.283], [9.097, 0.753, 18.484], [0.682, 8.186, 23.161], [4.442, 5.307, 16.022], [5.756, 10.324, 18.628], [5.164, 6.209, 21.058], [7.974, 8.433, 18.201], [8.472, 4.074, 19.35], [0.702, 9.472, 21.64], [6.416, 7.455, 16.254], [5.107, 10.075, 20.136], [1.969, 5.981, 15.135], [4.426, 1.14, 16.362], [6.065, 3.506, 21.322], [3.927, 8.784, 19.88], [7.172, 6.95, 18.271], [9.962, 3.917, 16.951], [2.715, 6.684, 17.793], [4.072, 2.035, 17.928], [0.492, 9.42, 19.502], [6.071, 1.193, 16.035], [0.947, 2.755, 23.041], [10.23, 6.306, 18.341], [3.59, 1.926, 15.13], [1.892, 8.201, 21.122], [7.927, 5.685, 17.391]]}, "structure_after_r2SCAN": {"cell_angstrom": [10.5, 10.5, 32.0], "elements": "Si Si Si Si O Si O O O O O O O O Si O Si O O O O Si Si O Si O Si Si O Si O Si O O Si O O Si Si O Si O O O Si O Si O O O O O O O O Si O O O Si O O O O O O Si O O O Si O O O O Hf Hf Hf O O Hf O Hf O Hf O O Hf O O Hf Hf O O Hf Hf O O Hf Hf O O O O Hf O O Hf O Hf O O Hf O O O O O O O Hf O O O O Hf Hf O O O O O Hf Hf O O O O O O O O Hf Hf O O Tc Tc O Tc O Tc O O O O O O O O O O Tc O Tc O Tc O O Tc O O O O O O O O O O", "tags": "101101010100101010011001100100000010100100011100110111110010110101011110122222222111122111122121111111221112212121212212111211212211122212122222111111111111111111111111111111111111", "positions_angstrom": [[5.178, 10.048, 11.61], [0.029, 0.477, 6.062], [3.922, 2.098, 11.419], [1.384, 1.156, 9.741], [0.359, 4.674, 5.423], [9.282, 2.53, 10.827], [9.82, 3.483, 7.445], [8.651, 1.211, 11.537], [0.684, 6.24, 7.633], [6.792, 9.801, 11.713], [0.181, 1.954, 5.411], [3.672, 9.9, 7.714], [10.273, 7.618, 9.823], [10.15, 7.222, 5.434], [4.456, 3.95, 9.327], [7.643, 7.976, 5.512], [10.29, 6.211, 8.977], [6.54, 6.491, 7.31], [8.519, 3.264, 5.142], [4.85, 10.229, 10.02], [1.448, 8.175, 11.904], [5.299, 6.483, 8.322], [2.772, 0.63, 7.113], [3.642, 3.478, 12.277], [8.3, 10.147, 11.195], [7.267, 3.893, 7.364], [9.726, 9.904, 8.583], [2.893, 4.773, 11.589], [4.418, 3.445, 7.813], [9.18, 8.419, 5.938], [9.658, 9.838, 5.263], [4.358, 3.107, 6.243], [4.987, 6.878, 5.231], [2.139, 1.494, 8.341], [10.504, 5.01, 11.635], [1.559, 10.446, 6.271], [4.184, 8.83, 12.115], [0.732, 6.16, 6.003], [6.57, 6.749, 5.722], [5.297, 7.994, 8.872], [3.713, 6.039, 5.894], [9.44, 8.628, 7.558], [3.912, 6.239, 7.498], [4.879, 2.654, 10.208], [4.166, 9.132, 9.059], [3.373, 6.337, 11.744], [8.556, 4.02, 8.319], [9.779, 0.637, 7.507], [4.743, 0.977, 12.266], [6.74, 6.294, 20.166], [2.232, 6.563, 5.501], [0.219, 2.177, 10.172], [5.43, 5.273, 9.398], [9.383, 9.093, 11.836], [8.342, 3.111, 9.635], [10.399, 7.883, 11.453], [7.074, 5.351, 5.071], [8.817, 5.601, 8.642], [9.5, 3.761, 11.88], [9.993, 3.36, 5.834], [0.37, 5.144, 10.051], [2.548, 1.336, 10.883], [3.708, 4.437, 5.546], [0.608, 10.202, 9.485], [3.584, 1.677, 6.154], [1.438, 4.691, 12.294], [7.146, 3.866, 5.74], [3.035, 4.439, 9.985], [2.982, 8.337, 9.857], [8.451, 9.995, 9.576], [2.999, 7.906, 11.437], [5.812, 2.971, 5.509], [9.055, 3.172, 21.276], [0.194, 6.684, 26.794], [7.197, 6.684, 26.787], [3.697, 0.065, 25.316], [5.446, 2.73, 26.417], [7.196, 0.067, 25.318], [5.446, 4.2, 25.024], [8.948, 6.729, 24.831], [8.945, 2.729, 26.423], [3.652, 2.944, 22.874], [3.098, 6.78, 19.551], [7.228, 2.843, 22.884], [2.072, 3.178, 18.796], [5.447, 6.728, 24.831], [8.947, 4.201, 25.033], [3.672, 4.444, 21.462], [5.338, 8.928, 21.242], [3.473, 8.221, 23.017], [7.305, 9.648, 21.492], [7.197, 5.315, 25.314], [7.192, 3.877, 26.844], [0.229, 5.61, 23.193], [0.196, 5.317, 25.319], [7.397, 4.363, 21.359], [3.652, 5.621, 23.199], [7.104, 8.086, 22.776], [0.234, 4.32, 21.536], [2.126, 1.607, 22.636], [1.987, 3.164, 20.945], [3.291, 4.746, 19.321], [1.943, 1.481, 24.834], [1.945, 9.453, 25.033], [8.993, 1.768, 22.749], [0.174, 0.202, 23.199], [9.092, 8.48, 21.334], [0.194, 0.067, 25.32], [5.448, 1.478, 24.834], [5.134, 7.289, 22.72], [1.942, 6.732, 24.836], [0.724, 1.637, 18.498], [3.696, 5.316, 25.315], [1.888, 5.846, 21.153], [3.698, 6.682, 26.79], [4.84, 7.072, 18.53], [8.945, 9.452, 25.028], [3.697, 3.875, 26.842], [3.743, 0.469, 23.177], [5.447, 9.45, 25.027], [5.438, 1.858, 22.703], [7.268, 0.306, 23.182], [7.239, 5.567, 23.045], [0.196, 1.435, 26.794], [1.74, 4.193, 16.987], [8.865, 6.938, 22.739], [1.946, 2.729, 26.42], [3.484, 1.103, 20.533], [7.195, 9.126, 26.844], [0.193, 9.127, 26.845], [1.233, 0.342, 21.11], [9.144, 5.68, 21.225], [1.886, 7.082, 22.813], [1.945, 7.98, 26.421], [3.697, 9.124, 26.844], [0.196, 3.878, 26.847], [5.946, 0.742, 21.051], [7.196, 1.435, 26.793], [3.515, 10.192, 16.391], [3.695, 1.433, 26.789], [1.946, 4.202, 25.031], [8.945, 1.48, 24.837], [5.446, 7.978, 26.417], [8.945, 7.979, 26.417], [8.439, 8.782, 14.924], [9.096, 0.349, 21.277], [2.153, 5.776, 16.317], [-0.439, 0.314, 18.252], [-0.272, 10.19, 16.716], [9.31, 5.026, 18.402], [9.945, 6.458, 12.134], [6.821, 8.406, 15.208], [6.473, 6.896, 14.516], [0.228, 4.242, 19.322], [5.834, 9.592, 14.489], [8.488, 0.872, 18.457], [0.165, 8.27, 23.164], [3.672, 5.742, 15.628], [5.136, 10.439, 18.663], [4.455, 6.38, 21.029], [7.303, 8.683, 19.441], [7.985, 4.224, 19.254], [0.146, 9.534, 21.659], [6.513, 8.36, 17.022], [4.436, 10.213, 20.148], [1.038, 6.226, 15.168], [3.991, 1.312, 16.31], [5.484, 3.612, 21.228], [3.288, 8.923, 19.802], [6.62, 7.257, 18.69], [9.474, 4.463, 16.841], [2.139, 6.885, 17.706], [3.469, 2.158, 17.862], [-0.094, 9.539, 19.382], [5.653, 1.445, 16.138], [0.364, 2.771, 22.918], [9.807, 6.634, 18.537], [3.217, 2.07, 15.029], [1.276, 8.298, 21.062], [7.505, 6.136, 17.706]]}, "run_times": ["melt and quench of 2 cells with the learned potential PET-MAD, 64 runs (180 atoms): 2,883 to 8,793 s each on 4 vCPUs (AMD EPYC, Intel Xeon).", "r²SCAN relaxation, 114 runs (180 atoms): 167 to 1,161 s each on 16 vCPUs (AMD EPYC, Intel Xeon).", "HSE06 single point, 4 runs (180 atoms): 916 to 1,909 s each on 16 vCPUs (AMD EPYC, Intel Xeon).", "r²SCAN relaxation (180 atoms): 895 s on 16 vCPUs (AMD EPYC)."]}